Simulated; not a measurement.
{"formula": "Mn3Ir", "space_group": "P6_3/mmc", "property": "phonon-limited electrical resistivity", "method": {"name": "An attempt at harmonic phonons and their coupling to each spin's electrons by linear response in PBEsol, without spin–orbit coupling", "program": "dft", "known_error": "It leaves out magnons and disorder of the spins, and in our tests it gave 0.24 to 0.79 times the measured resistivities of seven magnets that are ordered at 300 K, and Fe's current a polarisation of 21%, against 77% measured in a film (arXiv:2412.20531)."}, "notes": ["It's in PBEsol since we don't run r²SCAN's linear response on magnets.", "The remaining notes are on the crystal's structure and ground state.", "r²SCAN can give a metal moments that are too large, or that the real one lacks, and can choose the wrong order.", "r²SCAN's large moments on Mn made several metals' volumes over 5% too large in our tests."], "caution": "The crystal's structure or ground state is in some doubt; see the notes after the results.", "structure": {"cell": {"a": 5.433, "c": 4.42}, "sites": [["Mn", "6h", 0.8305, 0.661, 0.25], ["Ir", "2c", "1/3", "2/3", 0.25]], "relaxed_in": "r²SCAN", "starting_structure": "a calculated one from the Materials Project"}, "values": {"resistivity_300K_microohm_cm": null}, "ground_state": {"method": "r²SCAN", "program": "dft", "energy_above_hull_meV_per_atom": 28, "magnetic_order": "ferrimagnetic"}, "notes_on_the_results": {"notes": ["No value is given. PBEsol loses its moments, so the response would be of another state than the ground state's. Either state may be the real one.", "The remaining notes are on the crystal's structure and ground state.", "The crystal lies 28 meV per atom above another structure of this formula, one built by analogy with a form of Re₃Ir, in space group Pm-3m.", "A non-collinear magnetic order, of which none was calculated, is likely to be lower.", "In its magnetic order, a distortion strains the crystal by up to 1.0% and shifts atoms by up to 0.06 Å, which is averaged out in the structure that is given."]}, "run_times": {"this_property": ["PBEsol single point, 2 runs (8 atoms, spin-polarised): 4 s (96 k-points) and 44 s (960 k-points) on 4 vCPUs.", "PBEsol relaxation (8 atoms, 336 k-points, spin-polarised, 13 steps): 15 s on 16 vCPUs (AMD EPYC).", "PBEsol relaxation, 2 runs (8 atoms, 5 steps): 19 s (960 k-points) and 20 s (420 k-points) on 4 vCPUs.", "Together these used 9.8 vCPU-minutes."]}}